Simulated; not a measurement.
{"formula": "Ag2MgSiS4", "space_group": "I-4", "property": "point defect", "of": {"defect": "Si vacancy"}, "method": {"name": "HSE06 supercell at one k-point, with the atoms held where r²SCAN left them after a search in PBEsol, and corrected for its size", "program": "VASP 6.6.1, with our DFT code for the band gap and the permittivities, and pydefect 0.10.1 for the correction", "known_error": "This sort of defect wasn't checked systematically, but donors' levels deeper than 0.1 eV were 0.3 eV from measured ones on average, and anion vacancies' 0.5 eV; it binds localised holes less deeply than our study in r²SCAN, by up to 2 eV in the widest gaps."}, "notes": ["Charges from +2 to −4 were calculated, in a supercell of 48 atoms whose images lie 10.5 Å apart. There, at one mean-value k-point, away from Γ, VASP relaxed 49 defect structures with PBEsol, and then, with r²SCAN, the best at each charge that the defect held. A relaxation stops, often at its first step in the second functional, once it is predicted to gain under 4 meV more in the first or 8 meV in the second, and that gain is counted. One that runs out of steps may have up to 50 meV left. The size correction (after Kumagai and Oba) uses a static permittivity of 7.3 to 7.9 by axis.", "The remaining notes are on the crystal's structure and ground state.", "r²SCAN puts Cu's and Ag's filled d levels too high, so such a compound's gap is typically 0.6 to 1.1 eV too narrow, and can close."], "caution": "Some of these results are doubtful; see the notes after them.", "values": {"host_band_gap_eV": 2.93, "stable_charges": [2, 1, 0, -2, -3, -4], "further_charges_may_be_stable": true, "transition_levels": [{"charges": "+2/+1", "above_valence_band_eV": 0.9, "below_conduction_band_eV": 2.03}, {"charges": "+1/0", "above_valence_band_eV": 0.91, "below_conduction_band_eV": 2.02}, {"charges": "0/-2", "above_valence_band_eV": 1.22, "below_conduction_band_eV": 1.71}, {"charges": "-2/-3", "above_valence_band_eV": 2.22, "below_conduction_band_eV": 0.71}, {"charges": "-3/-4", "above_valence_band_eV": 2.46, "below_conduction_band_eV": 0.47}]}, "structure": {"cell": {"a": 5.714, "c": 10.617}, "sites": [["Ag", "2a", 0, 0, 0], ["Ag", "2c", 0, 0.5, 0.25], ["Mg", "2b", 0, 0, 0.5], ["Si", "2d", 0, 0.5, 0.75], ["S", "8g", 0.2088, 0.276, 0.6348]], "relaxed_in": "r²SCAN", "starting_structure": "a calculated one from the Alexandria database"}, "ground_state": {"method": "r²SCAN", "program": "our DFT code", "energy_above_hull_meV_per_atom": 6, "magnetic_order": "none"}, "notes_on_the_results": {"notes": ["VASP then ran HSE06 on eight of the defect's structures and on the perfect cell, with the atoms held. Those are the states that were stable in r²SCAN or might become so, and the hybrid hasn't tested any other charge. The valence-band top is the perfect cell's highest level, moved by r²SCAN's step from its k-point to the true top, and the gap of 2.9 eV is HSE06's by our DFT code.", "As the Fermi level rises through the gap, the defect's charge goes from +2 to +1, then 0, then −2, then −3, then −4. (+2/+1) lies 0.90 eV above the valence-band top and 2.03 eV below the conduction-band bottom. (+1/0) lies 0.91 eV above the valence-band top and 2.02 eV below the conduction-band bottom. (0/−2) lies 1.22 eV above the valence-band top and 1.71 eV below the conduction-band bottom. It takes more than one electron at once (negative U), and there the charge −1 lies 0.46 eV higher. (−2/−3) lies 2.22 eV above the valence-band top and 0.71 eV below the conduction-band bottom. (−3/−4) lies 2.46 eV above the valence-band top and 0.47 eV below the conduction-band bottom.", "Counting from the valence-band top, the study from r²SCAN's energies, in the same gap, has (+2/+1) at 0.80 eV; (+1/0) at 0.95 eV; (0/−2) at 1.17 eV; (−2/−3) unsettled at 1.91 eV; (−3/−4) at 2.54 eV. That study's energy at a charge of −3 isn't plain r²SCAN's, whose self-interaction tends to spread a carrier. The trapped hole's energy is taken from its orbital, as calculated in the same structure without that carrier.", "At a charge of −4, one Mg atom nearby moves 3.8 Å, into the empty site, and then has 4 S at 2.33 to 2.42 Å. At a charge of −3, with one unpaired electron and 64% of the atoms' spin on one S, one Mg atom nearby moves 3.9 Å, into the empty site, and then has 4 S at 2.37 to 2.42 Å. At a charge of −2, one Mg atom nearby moves 3.7 Å, into the empty site, and then has 4 S at 2.31 to 2.57 Å, and two S have formed a bond of 2.14 Å. At a charge of 0, its 4 nearest S (at first 2.14 Å away) move by 0.1 to 0.5 Å inwards, and 4 atoms have between them formed 2 S–S bonds of 2.09 to 2.15 Å. At a charge of +1, with one unpaired electron and 78% of the atoms' spin on two S, one S atom nearby moves 2.0 Å, into the empty site, and then has 2 S at 2.07 Å.", "With self-interaction taken out, the study in r²SCAN traps a hole 2.54 eV from the valence-band top, at a charge of −3. Methods can differ by half an eV or more on such a carrier, even on one structure.", "At a charge of +2, 0, −1 and −2 at least one starting structure didn't settle, or rearranged the whole cell, and is left out. At a charge of −2 or above, the vacancy's holes can bond the anions around it in many ways. So further starting structures brought those anions together, or moved one towards the empty site. The most promising new structures, if any, were also relaxed in r²SCAN, and count where it finds them clearly lower. A still lower one isn't ruled out.", "At a charge of −4, −3 and −2 it has in effect become Mg on Si's site beside a vacancy of Mg. No barrier to that change was calculated, so a plain vacancy may persist, with other levels. Only the nearest neighbours are listed, so longer bonds may be left out.", "The study in r²SCAN has these doubts, which the hybrid hasn't tested. With the Fermi level at the conduction-band bottom, Mg on Si's site and a distant vacancy of Mg together cost 1.7 eV less, so there this vacancy may turn into such a pair.", "The charges +1 and −3 are stable by 0.12 eV at most, which is within this method's error, so they may not all be stable. HSE06 often makes so wide a gap too narrow, by a few tenths of an eV or, in the widest, by over 2 eV, so levels may lie further from one edge or both than is given, and one just inside the true gap may be missed."]}, "run_times": {"this_property": ["Our DFT code, r²SCAN single point (8 atoms, 4×4×4 k-mesh): 7 s on 4 vCPUs (Intel Xeon).", "Our DFT code, HSE06 single point with band energies (8 atoms, 4×4×4 k-mesh, bands at 1 k-point): 26 s on 16 vCPUs (Intel Xeon).", "Our DFT code, r²SCAN single point with band energies (8 atoms, 5×5×5 k-mesh, bands at 4 k-points): 6 s on 4 vCPUs (Intel Xeon).", "Our DFT code, r²SCAN DFPT Γ-point phonons, permittivity and Born charges with their ground state (8 atoms, 5×5×5 k-mesh, further k-points of its own for the field's response): 38 s on 16 vCPUs (Intel Xeon).", "pydefect, finite-size charge corrections, 59 runs: 2 to 5 s each on 4 vCPUs (AMD EPYC), summing to 2.8 min.", "Its runs, timed or not, include those on the perfect crystal, and the semilocal search for the defect's structures."]}}